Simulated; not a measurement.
{"formula": "Ba5Al2Se8", "space_group": "Cmce", "property": "relaxed structure and formation energy", "method": {"name": "r²SCAN+rVV10", "program": "dft"}, "notes": ["A learned potential took the relaxation's first steps, and DFT finished it. No distortion of lower symmetry was looked for, except any that an order of spins or orbitals brings, so the crystal may be unstable against one.", "The hull is built from a list of measured and predicted phases of these elements, in the same method. Most of those were relaxed by a learned potential and then loosely by DFT, which in a few left the potential's cell as it was.", "A label such as Ba1 counts that element's sites, in the structure's order.", "The formation energy is relative to bcc Ba, fcc Al and trigonal Se.", "Our list of phases has no other structure of this formula, so none was compared.", "The gap in r²SCAN+rVV10 is typically 20 to 30% too narrow, by our tests."], "values": {"formation_energy_eV_per_atom": -2.004, "energy_above_hull_meV_per_atom": 0, "cohesive_energy_eV_per_atom": 4.69, "band_gap_eV": 2.68, "gap_is_direct": true, "least_direct_gap_eV": 2.68, "density_g_per_cm3": 5.09, "volume_Å3_per_atom": 29.86, "magnetic_order": "none", "dimensions_of_bonding": 3, "is_polar": false, "nearest_neighbours_Å": {"Al–Se": 2.35, "Ba–Se": 3.11}, "neighbours": {"Ba1": "10 Se at 3.55 to 3.71 Å", "Ba2": "8 Se at 3.20 to 3.70 Å", "Ba3": "8 Se at 3.11 to 3.75 Å and 1 Al at 3.48 Å", "Al1": "4 Se (2 at 2.36 and 2 at 2.38 Å) [AlSe₄ tetrahedron, angles 103 to 113°]", "Al2": "4 Se (2 at 2.35, 1 at 2.45 and 1 at 2.46 Å) [AlSe₄ tetrahedron, angles 102 to 134°]", "Se1 and Se2": "1 Al at 2.45 to 2.46 Å and 6 Ba at 3.35 to 3.75 Å", "Se3, Se4 and Se5": "1 Al at 2.35 to 2.38 Å and 5 Ba at 3.11 to 3.71 Å"}, "shortest_distances_of_other_pairs_Å": {"Ba–Ba": 3.81}, "lowest_mixture_of_other_formulas": [{"formula": "Ba3Al2Se6", "space_group": "C2/c", "share_of_atoms": 0.733, "formation_energy_eV_per_atom": -1.842, "structure_is_by_analogy": true}, {"formula": "BaSe", "space_group": "Fm-3m", "share_of_atoms": 0.267, "formation_energy_eV_per_atom": -2.395, "structure_is_from": "the Materials Project"}], "energy_above_that_mixture_meV_per_atom": -14}, "structure": {"cell": {"a": 23.419, "b": 12.493, "c": 12.248}, "sites": [["Ba", "8e", 0.25, 0.2447, 0.25], ["Ba", "16g", 0.0971, 0.1581, 0.5054], ["Ba", "16g", 0.1007, 0.0055, 0.8444], ["Al", "8d", 0.2501, 0, 0], ["Al", "8f", 0, 0.1854, 0.2306], ["Se", "8f", 0, 0.0251, 0.3472], ["Se", "8f", 0, 0.146, 0.0347], ["Se", "16g", 0.0926, 0.246, 0.7574], ["Se", "16g", 0.187, 0.0005, 0.651], ["Se", "16g", 0.188, 0.1505, 0.0032]], "relaxed_in": "r²SCAN+rVV10", "before_relaxation": {"source": "a calculated one from the Materials Cloud three-dimensional crystals database, as copied in the data set Massive Atomic Diversity", "space_group": "Cmce", "cell": {"a": 23.307, "b": 12.386, "c": 12.156}, "sites": [["Ba", "8e", 0.25, 0.2447, 0.25], ["Ba", "16g", 0.0969, 0.1577, 0.5055], ["Ba", "16g", 0.1004, 0.0048, 0.8444], ["Al", "8d", 0.2499, 0, 0], ["Al", "8f", 0, 0.186, 0.2309], ["Se", "8f", 0, 0.0241, 0.3487], ["Se", "8f", 0, 0.1458, 0.0331], ["Se", "16g", 0.0937, 0.2464, 0.7572], ["Se", "16g", 0.1866, 0.0002, 0.6521], ["Se", "16g", 0.1874, 0.1518, 0.0027]]}}, "notes_on_the_results": {"notes": ["Through its 10 Se, Ba1 shares faces with 8 Ba, edges with 4 Ba and 4 Al, and corners with 8 Ba and 2 Al. Through its 8 Se, Ba2 shares faces with 8 Ba, edges with 1 Ba and 3 Al, and corners with 8 Ba and 2 Al. Through its 8 Se, Ba3 shares faces with 8 Ba and 1 Al, edges with 1 Ba and 1 Al, and corners with 8 Ba and 3 Al. Through its 4 Se, Al1 shares edges with 8 Ba, and corners with 4 Ba. Through its 4 Se, Al2 shares faces with 2 Ba, edges with 4 Ba, and corners with 8 Ba.", "The relaxed crystal is itself among the listed phases, one built by analogy with a form of Ba₅Ga₂Se₈.", "No moments survive from a start with parallel spins.", "The band gap is direct, at the zone-boundary point k = (1, 0, 0). Here k is in the reciprocal axes of the conventional cell."], "on_the_method": {"known_error": "On compounds with a large volume per atom in our tests, it missed measured formation enthalpies by 0.06 eV per atom and volumes by 1.7% on average. Its competing phases and elements may have used any of our builds. Put on one zero, their energies agreed within 0.13 meV per atom in nine of ten, but about one magnetic run in fifty ended in another state."}}, "run_times": {"relaxation_and_ground_state": ["The learned potential PET-MAD, first guess at the structure, which DFT may not use (60 atoms): 14 s on 4 vCPUs (AMD EPYC).", "r²SCAN+rVV10 single point, 2 runs (60 atoms): 28 s (3×3×3 k-mesh) and 39 s (6 k-points, spin-polarised) on 16 vCPUs (Intel Xeon).", "r²SCAN+rVV10 relaxation (60 atoms, 6 k-points, 5 steps): 22 s on 16 vCPUs (Intel Xeon).", "r²SCAN+rVV10 single point with band energies, 2 runs (60 atoms, 6 k-points): 30 s (bands at 4 k-points) and 2.0 min (bands at 26 k-points) on 16 vCPUs (Intel Xeon).", "Together these used 65 vCPU-minutes."]}}